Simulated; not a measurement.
{"series": "on amorphous SiO₂ with 4.1 OH per nm²: SiCl₃L binds at O–H and loses L as HL", "what_changes": "the ligand L", "about": "These values are gathered from the members' own records, and the series may have further members that aren't given here. A pair of members is compared in the methods that have both. The methods disagree on it if two put it in opposite orders, each by more than any stated margin, and it's otherwise too close to tell if one is within that margin. Signs are counted likewise. A percentage is null where the mean size is within the margin. Agreement between methods doesn't show that they're right.", "quantities": [{"quantity": "the adsorption energy, in eV", "methods_and_checks": ["Plane-wave PAW DFT on slabs in VASP 6.6.1, with no zero-point terms. A learned potential proposed the structures, r²SCAN+rVV10 converged them, and any other method is a single point on those. This sort of step missed our check against measurements. Against 4 measured apparent activation energies, of silanes with silica's OH and of water with Al–CH₃, with zero-point terms added, r²SCAN+rVV10 was off by 0.27 eV on average (31% of their mean size), and too low in 2. On the same structures the error was 0.26 eV (30%) in HSE06-D3(BJ), 0.28 eV (33%) in rev-vdW-DF2, 0.48 eV (56%) in RPBE. Of 5 differences over 0.3 eV between those cases, r²SCAN+rVV10 had the right sign in 3, and was off by 0.45 eV (55%) on average. One reference was measured in supercritical CO₂, and one is our slope through two measured rates. No barrier of a metal precursor, or on a nitride, was checked. As a rough test of energies, one molecule's ligand exchanges in r²SCAN+rVV10 released this share of a whole cycle's measured heat, which includes the film's condensation: 72% for Al₂O₃. These checks, and any counts of repeated searches, are from calculations in our DFT code, another code. On our DFT code's structures for 81 cases, VASP's barriers and energies differed from that code's by a mean 0.016 eV in r²SCAN+rVV10 (1.4% of their mean size), by 0.009 eV or less in HSE06-D3(BJ) and RPBE (under 1%), and by 0.031 eV in rev-vdW-DF2 (3%). In the 38 quickest of 64 cases that were repeated whole, r²SCAN+rVV10's values differed by a median 0.013 eV (1%). But three of those searches ended with another path or site, and had values up to fourfold, or 1.5 eV, apart. RPBE has no dispersion term, so can put a state that dispersion binds, as it does a large adsorbed molecule, far too high. The methods' agreement is therefore also counted without it. A value “on a cluster” is a hybrid's on the slab, corrected to the named method on a cluster that is cut from it, and so isn't independent of that hybrid's."], "members": [{"member": "H", "note": "It lies at whichever site of one amorphous patch its own search chose, so a difference from another member can be that of their sites.", "r²SCAN+rVV10": -0.63, "CCSD(T) on a cluster": -0.73, "HSE06-D3(BJ)": -0.78, "rev-vdW-DF2": -0.63, "RPBE": 0.24, "ωB97M-V on a cluster": -0.75}, {"member": "SiCl₃", "note": "Its own record lists a doubt. It lies at whichever site of one amorphous patch its own search chose, so a difference from another member can be that of their sites.", "r²SCAN+rVV10": -0.8, "HSE06-D3(BJ)": -0.98, "rev-vdW-DF2": -0.77, "RPBE": 0.46}], "agreement": {"margin": 0.03, "all methods but CCSD(T) on a cluster and RPBE and ωB97M-V on a cluster": {"on_each_member's_sign": {"agree": 2, "disagree": 0}, "on_each_pair's_order": {"agree": 1, "disagree": 0}}, "all methods": {"on_each_member's_sign": {"agree": 0, "disagree": 2}, "on_each_pair's_order": {"agree": 0, "disagree": 1}}, "HSE06-D3(BJ) against r²SCAN+rVV10": {"on_each_member's_sign": {"agree": 2, "disagree": 0}, "on_each_pair's_order": {"agree": 1, "disagree": 0}, "mean_difference": -0.165, "mean_absolute_difference_as_percent_of_the_mean_size": 23.1, "mean_absolute_difference_in_changes_between_members_as_percent_of_their_mean_size": 17.6}, "rev-vdW-DF2 against r²SCAN+rVV10": {"on_each_member's_sign": {"agree": 2, "disagree": 0}, "on_each_pair's_order": {"agree": 1, "disagree": 0}, "mean_difference": 0.015, "mean_absolute_difference_as_percent_of_the_mean_size": 2.1, "mean_absolute_difference_in_changes_between_members_as_percent_of_their_mean_size": 17.6}, "RPBE against r²SCAN+rVV10": {"on_each_member's_sign": {"agree": 0, "disagree": 2}, "on_each_pair's_order": {"agree": 0, "disagree": 1}, "mean_difference": 1.06, "mean_absolute_difference_as_percent_of_the_mean_size": 149.0, "mean_absolute_difference_in_changes_between_members_as_percent_of_their_mean_size": 229.4}}}, {"quantity": "the reaction energy, in eV", "methods_and_checks": ["Plane-wave PAW DFT on slabs in VASP 6.6.1, with no zero-point terms. A learned potential proposed the structures, r²SCAN+rVV10 converged them, and any other method is a single point on those. This sort of step missed our check against measurements. Against 4 measured apparent activation energies, of silanes with silica's OH and of water with Al–CH₃, with zero-point terms added, r²SCAN+rVV10 was off by 0.27 eV on average (31% of their mean size), and too low in 2. On the same structures the error was 0.26 eV (30%) in HSE06-D3(BJ), 0.28 eV (33%) in rev-vdW-DF2, 0.48 eV (56%) in RPBE. Of 5 differences over 0.3 eV between those cases, r²SCAN+rVV10 had the right sign in 3, and was off by 0.45 eV (55%) on average. One reference was measured in supercritical CO₂, and one is our slope through two measured rates. No barrier of a metal precursor, or on a nitride, was checked. As a rough test of energies, one molecule's ligand exchanges in r²SCAN+rVV10 released this share of a whole cycle's measured heat, which includes the film's condensation: 72% for Al₂O₃. These checks, and any counts of repeated searches, are from calculations in our DFT code, another code. On our DFT code's structures for 81 cases, VASP's barriers and energies differed from that code's by a mean 0.016 eV in r²SCAN+rVV10 (1.4% of their mean size), by 0.009 eV or less in HSE06-D3(BJ) and RPBE (under 1%), and by 0.031 eV in rev-vdW-DF2 (3%). In the 38 quickest of 64 cases that were repeated whole, r²SCAN+rVV10's values differed by a median 0.013 eV (1%). But three of those searches ended with another path or site, and had values up to fourfold, or 1.5 eV, apart. RPBE has no dispersion term, so can put a state that dispersion binds, as it does a large adsorbed molecule, far too high. The methods' agreement is therefore also counted without it. A value “on a cluster” is a hybrid's on the slab, corrected to the named method on a cluster that is cut from it, and so isn't independent of that hybrid's."], "members": [{"member": "H", "note": "It lies at whichever site of one amorphous patch its own search chose, so a difference from another member can be that of their sites.", "r²SCAN+rVV10": -1.4, "HSE06-D3(BJ)": -1.39, "rev-vdW-DF2": -1.31, "RPBE": -0.61}, {"member": "SiCl₃", "note": "Its own record lists a doubt. In RPBE another of its products lies lower. It lies at whichever site of one amorphous patch its own search chose, so a difference from another member can be that of their sites.", "r²SCAN+rVV10": -1.56, "HSE06-D3(BJ)": -1.52, "rev-vdW-DF2": -1.38, "RPBE": -0.92}], "agreement": {"margin": 0.03, "all methods but RPBE": {"on_each_member's_sign": {"agree": 2, "disagree": 0}, "on_each_pair's_order": {"agree": 1, "disagree": 0}}, "all methods": {"on_each_member's_sign": {"agree": 2, "disagree": 0}, "on_each_pair's_order": {"agree": 1, "disagree": 0}}, "HSE06-D3(BJ) against r²SCAN+rVV10": {"on_each_member's_sign": {"agree": 2, "disagree": 0}, "on_each_pair's_order": {"agree": 1, "disagree": 0}, "mean_difference": 0.025, "mean_absolute_difference_as_percent_of_the_mean_size": 1.7, "mean_absolute_difference_in_changes_between_members_as_percent_of_their_mean_size": 18.8}, "rev-vdW-DF2 against r²SCAN+rVV10": {"on_each_member's_sign": {"agree": 2, "disagree": 0}, "on_each_pair's_order": {"agree": 1, "disagree": 0}, "mean_difference": 0.135, "mean_absolute_difference_as_percent_of_the_mean_size": 9.1, "mean_absolute_difference_in_changes_between_members_as_percent_of_their_mean_size": 56.3}, "RPBE against r²SCAN+rVV10": {"on_each_member's_sign": {"agree": 2, "disagree": 0}, "on_each_pair's_order": {"agree": 1, "disagree": 0}, "mean_difference": 0.715, "mean_absolute_difference_as_percent_of_the_mean_size": 48.3, "mean_absolute_difference_in_changes_between_members_as_percent_of_their_mean_size": 93.7}}}]}